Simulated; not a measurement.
{"formula": "CaPt2Si2", "space_group": "P4/nmm", "property": "surface energy and work function", "of": {"face": "(1 0 1)", "terminations": ["2 Ca, with PtSi at 0.96 Å beneath it as cut", "PtSi, with PtSi at 0.50 Å and PtSi at 1.43 Å beneath it as cut"]}, "method": {"name": "r²SCAN on a slab", "program": "dft", "known_error": "In our r²SCAN tests, work functions were 0.2 eV too low on average and up to 0.7 (37 faces of 16 crystals), and five elements' mean surface energies within 21% of measurement; compounds' are untested."}, "notes": ["The surface stress is rough: in our test on one face of a metal, it went from 0.8 to 1.9 N/m with the mesh and the thickness.", "The cut breaks 17.7 Ca–Pt (3.18 to 3.28 Å), 17.7 Ca–Si (3.20 to 3.21 Å), 8.9 Pt–Si (2.44 to 2.46 Å) and 4.4 Pt–Pt (2.96 Å) bonds per nm², for the two new faces together.", "The slab's two sides differ, so its energy and stress are their means, and any pair of numbers is in the order of the terminations.", "The slab is bare and stoichiometric. A learned potential (PET-OMat) chose its cut and starting positions, from which r²SCAN relaxed it, with its middle held. A reconstruction may have been missed, and no other thickness was tried.", "The values leave out spin–orbit coupling."], "values": {"mean_surface_energy_J_per_m2": 1.21, "work_function_eV": [2.26, 5.05], "mean_tensile_surface_stress_averaged_over_directions_N_per_m": 1.2, "outer_atoms_move_out_from_slab_middle_A": [{"Ca": -0.23}, {"Pt": -0.43, "Si": -0.08}]}, "structure": {"origin_choice": 2, "cell": {"a": 4.181, "c": 9.94}, "sites": [["Ca", "2c", 0.25, 0.25, 0.2549], ["Pt", "2a", 0.75, 0.25, 0], ["Pt", "2c", 0.25, 0.25, 0.6264], ["Si", "2b", 0.75, 0.25, 0.5], ["Si", "2c", 0.25, 0.25, 0.8686]], "relaxed_in": "r²SCAN", "starting_structure": "a calculated one from the Open Quantum Materials Database", "slab": {"atoms": 30, "thickness_A": 11.6, "surface_cell": {"a": 4.18, "b": 10.78, "gamma": 90.0}}}, "ground_state": {"method": "r²SCAN", "program": "dft", "energy_above_hull_meV_per_atom": 0, "magnetic_order": "none"}, "notes_on_the_results": {"notes": ["Another cut of this face gives 1.16 J/m²."]}, "run_times": {"this_property": ["The learned potential PET-OMat, first guess at the structure, which DFT may not use (10 atoms): 9 s on 4 vCPUs (Intel Xeon).", "The learned potential PET-OMat, screening and relaxations of candidate slabs, 3 runs (at most 112 atoms): from 42 s (1 face) to 4.0 min (13 faces) on 16 vCPUs, summing to 5.5 min.", "r²SCAN relaxation in a fixed cell, 5 runs (cell with vacuum): from 24 s (30 atoms, 36 k-points, 6 steps) to 45 s (30 atoms, 36 k-points, 5 steps) on 16 vCPUs, summing to 3.0 min.", "r²SCAN single point, 9 runs: from 8 s (10 atoms, 1,183 k-points) to 72 s (30 atoms, 78 k-points, cell with vacuum) on 16 vCPUs, summing to 4.3 min.", "Together these used 3.4 vCPU-hours.", "These runs were for 5 cuts of its faces together."]}}